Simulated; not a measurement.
{"material": "amorphous SiO₂/largely crystalline HfO₂ with an oxide layer of 50% B and 50% Sc, at 10.9×10¹⁴ cations/cm²", "family": "thinner and thicker dipole layers between amorphous silica and largely crystalline hafnia", "design": {"dopant": "Sc", "codopant": "B", "share": 50, "cations": 12}, "added_cations_1e14_per_cm2": {"B": 5.44, "Sc": 5.44}, "method": "Learned potentials made this structure. NEP89 quenched the two films, and PET-MAD relaxed them, and then, with every mass set to 25 u, melted the middle of the stack at 5000 K, held it at 3200 K for 4.5 ps, cooled it to 1400 K in 9 ps and then to 100 K, and relaxed it. r²SCAN at 500 eV (PAW, Γ point, dipole correction) then relaxed it for up to 12 steps, towards 0.12 eV/Å. Atoms tagged 0 stayed where the potentials put them, and those tagged 2 moved as one body. The undoped stacks' and crystalline oxides' values were calculated beforehand in the DFT code, with the same PAW files. A threshold shift is the vacuum step of a blank, which is the same stack with a layer of HfO₂, less this stack's. The blank's layer has as many cations as this one. What HSE06 adds to the blank is taken from a blank with eight. No cell was tested for whether bonds still join the silica to the hafnia.", "check_against_measurements": "At this dose the method failed its check. With La, Al and Y, mean shifts from the blank were 0.37 V off, where predicting no shift gives 0.29, though the three came out in the measured order. From the stack with no layer, which wasn't the check's zero, they were 0.20 V off. The measured values were interpolated or scaled from other doses, and the other elements and quantities are unchecked at this one. No measured shift was compared for B. Measured with Sc alone, in other stacks: −0.05 V for a whole film of its oxide, with fixed charge taken out (Adachi et al., ECS Transactions 11(4), 157, 2007).", "limits": "There is no silicon channel, gate metal or fixed charge, and the layer was put at the interface by hand. The potentials have no explicit long-range electrostatics. PET-MAD's energies favour large dipoles more than r²SCAN's do, so it probably exaggerates differences between layers. The slab's free faces can set its gap. The melt's height is fixed by an assumed volume for each oxide, which the added thickness mostly repeats.", "note": "This is one small glass. Its step scatters from glass to glass by 0.6 to 1.2 V, depending on the layer, so only the mean of many is a prediction. A state's shares are as the DFT code divides it among the atoms, and another division would give other shares.", "zero_of_the_shifts": "The blank only adds HfO₂ to HfO₂, which should shift nothing, yet its vacuum step lies 0.41 ± 0.05 V from that of the stack with no layer, for an unknown cause. So the zero of these shifts is unsure by about that much, and those from the blank were mostly more negative than the measured ones. This layer's mean shift is negative from the blank and positive from the stack with no layer, so the calculation doesn't show which way it moves a threshold.", "threshold_shift_of_all_cells_V": {"mean": -0.246, "standard_error": 0.081, "cells": 127, "mean_from_the_stack_with_no_layer": 0.161}, "r2SCAN": {"vacuum_step_hafnia_less_silica_eV": -0.694, "slab_gap_eV": 4.208, "highest_filled_state_shares": {"O": 0.95, "Si": 0.0, "Hf": 0.04, "Sc": 0.0, "B": 0.0}, "lowest_empty_state_shares": {"O": 0.27, "Si": 0.0, "Hf": 0.15, "Sc": 0.57, "B": 0.01}, "threshold_shift_V": -0.563, "largest_force_left_eV_per_angstrom": 0.621, "dopants": {"B": {"effective_coordination_number": 3.09, "oxygen_bond_angstrom": 1.384, "share_of_its_oxygens_on_Si": 0.12, "share_of_its_oxygens_on_Hf": 0.62}, "Sc": {"effective_coordination_number": 4.53, "oxygen_bond_angstrom": 2.066, "share_of_its_oxygens_on_Si": 0.16, "share_of_its_oxygens_on_Hf": 0.68}}, "Si_O_Si_bridges": 45, "oxygens_on_one_Si": 6, "O_O_bonds": 0}, "HSE06_on_that_structure": {"vacuum_step_hafnia_less_silica_eV": -0.809, "slab_gap_eV": 5.42}, "structure_from_the_learned_potentials": {"cell_angstrom": [10.5, 10.5, 30.0], "elements": "O Si Si O O Si Si O O Si O O Si O O O O O Si O O O O O O O O O Si O O Si O O O Si Si O O O Si O O O Si O O Si O O Si Si Si O Si O O O O Si O O Si Si Si O Si Si O O O O Hf Hf O Hf Hf O O O Hf Hf O O O O O O O O O O Hf O O O Hf Hf Hf O O O O O O Hf O Hf O O O O O O O O O Hf Hf Hf O O O Hf O O O Hf O O Hf Hf Hf O O Hf O O Hf O O Hf O Hf O O O Sc O O O O B B B O Sc Sc Sc O O O O O O O O B B B O Sc Sc O", "tags": "100010111110100100110000101010101110111100001000010111000110101000100110121112112212122212122221121221112221121211222221211111121211212222111122111111111111111111111111111111", "positions_angstrom": [[10.102, 10.412, 10.258], [2.773, 7.508, 6.212], [5.548, 6.995, 7.017], [3.584, 1.217, 7.958], [2.019, 1.735, 10.258], [3.217, 6.475, 8.723], [9.823, 5.45, 10.75], [10.323, 3.498, 16.469], [4.036, 0.109, 10.314], [4.419, 0.195, 11.899], [8.446, 2.439, 9.317], [2.497, 7.604, 7.812], [2.019, 1.633, 11.905], [8.548, 8.969, 6.055], [0.393, 4.509, 6.791], [10.374, 8.611, 12.415], [6.854, 7.806, 7.529], [10.115, 5.268, 9.154], [3.451, 1.424, 9.536], [3.878, 9.443, 12.773], [9.142, 8.653, 8.625], [6.147, 5.694, 6.255], [2.276, 0.732, 5.825], [8.913, 0.657, 7.592], [0.65, 5.539, 11.632], [10.33, 0.14, 5.447], [1.439, 0.141, 12.198], [8.212, 4.478, 7.498], [0.565, 9.593, 11.35], [4.796, 1.503, 5.675], [9.003, 4.114, 11.289], [2.027, 4.667, 6.745], [3.051, 6.566, 10.328], [7.954, 9.158, 11.916], [4.261, 2.755, 9.923], [0.05, 9.358, 9.045], [5.456, 3.779, 9.738], [3.63, 1.558, 12.426], [5.993, 0.311, 12.048], [1.287, 5.761, 17.714], [6.69, 4.342, 6.956], [7.545, 0.778, 5.331], [4.416, 7.71, 6.06], [2.776, 3.269, 6.335], [7.462, 0.105, 11.415], [5.593, 3.934, 8.098], [2.401, 5.958, 5.777], [9.656, 5.201, 7.607], [9.346, 6.672, 6.996], [8.294, 1.486, 11.802], [8.824, 0.057, 6.06], [4.063, 5.919, 11.422], [8.925, 7.885, 12.228], [1.109, 8.64, 10.097], [1.202, 10.078, 6.152], [2.55, 5.073, 8.233], [4.798, 6.534, 8.377], [8.931, 6.803, 10.996], [5.163, 5.139, 10.535], [6.364, 1.635, 6.088], [6.567, 3.181, 10.806], [6.475, 1.238, 7.67], [8.163, 2.82, 10.868], [3.366, 1.736, 6.442], [7.773, 1.135, 8.654], [0.888, 9.844, 7.743], [4.607, 8.154, 13.39], [8.456, 7.984, 7.32], [6.737, 3.186, 5.843], [4.836, 7.105, 12.2], [7.299, 0.113, 9.8], [1.851, 8.677, 5.559], [4.642, 3.814, 20.494], [4.496, 2.19, 24.243], [4.794, 1.302, 17.427], [8.084, 3.921, 20.536], [1.058, 8.916, 20.342], [2.745, 1.041, 24.667], [7.642, 1.527, 16.78], [1.504, 9.237, 18.353], [2.743, 10.107, 23.14], [6.248, 10.106, 23.138], [9.169, 6.339, 16.546], [4.496, 3.443, 22.661], [2.651, 7.32, 20.362], [6.248, 8.733, 24.608], [9.746, 8.732, 24.619], [8.007, 8.695, 22.656], [4.365, 9.6, 18.927], [2.744, 6.294, 24.668], [6.031, 10.09, 21.036], [4.496, 0.718, 22.852], [9.743, 4.852, 23.144], [7.995, 5.97, 22.848], [6.247, 1.041, 24.666], [2.763, 9.856, 21.066], [0.204, 7.66, 17.378], [4.495, 7.44, 24.24], [4.321, 8.405, 20.581], [0.988, 8.694, 22.656], [7.998, 3.445, 22.659], [3.647, 2.033, 20.151], [9.728, 4.841, 21.06], [6.303, 4.829, 21.07], [0.995, 0.721, 22.851], [2.742, 4.854, 23.146], [4.494, 5.968, 22.853], [1.728, 2.563, 20.729], [0.178, 7.267, 19.446], [6.247, 3.482, 24.614], [5.995, 8.541, 14.076], [7.998, 0.721, 22.848], [10.046, 4.63, 14.371], [7.412, 4.0, 16.184], [0.994, 3.443, 22.664], [2.741, 8.733, 24.608], [6.246, 6.292, 24.667], [7.998, 2.188, 24.242], [6.246, 4.854, 23.143], [5.942, 2.404, 16.034], [4.497, 8.693, 22.656], [9.064, 2.356, 19.635], [2.728, 4.473, 21.116], [7.691, 8.955, 20.336], [3.94, 4.915, 18.968], [9.639, 9.508, 20.906], [0.583, 1.025, 20.02], [7.997, 7.44, 24.239], [6.057, 1.954, 14.192], [9.741, 3.48, 24.618], [8.763, 3.036, 17.523], [5.499, 0.848, 19.344], [0.992, 7.441, 24.24], [6.239, 2.655, 19.781], [9.742, 6.289, 24.668], [9.746, 10.102, 23.142], [9.745, 1.037, 24.669], [0.993, 5.969, 22.852], [8.406, 10.1, 17.252], [1.064, 3.626, 19.357], [4.61, 3.785, 15.235], [8.23, 5.603, 14.804], [2.745, 3.483, 24.619], [0.995, 2.187, 24.246], [3.372, 9.225, 15.952], [6.177, 7.616, 20.142], [3.471, 4.894, 12.551], [7.555, 6.461, 17.809], [1.578, 4.796, 15.498], [9.869, 1.087, 17.93], [5.576, 5.785, 17.453], [6.433, 5.032, 13.873], [10.043, 1.428, 19.239], [2.849, 8.067, 15.515], [0.253, 4.3, 15.504], [7.318, 10.49, 18.991], [5.12, 5.706, 15.368], [1.334, 5.6, 19.821], [5.223, 3.454, 13.321], [1.704, 7.497, 15.905], [8.584, 7.08, 13.567], [9.933, 9.204, 16.465], [3.704, 7.345, 14.542], [3.437, 5.628, 16.736], [8.336, 8.235, 18.444], [8.154, 4.691, 18.671], [1.32, 2.801, 12.698], [4.324, 5.445, 17.822], [6.647, 8.357, 15.268], [2.053, 5.46, 16.655], [6.801, 7.024, 15.711], [1.447, 4.673, 13.118], [3.089, 10.208, 17.581], [7.042, 9.388, 15.999]]}, "structure_after_r2SCAN": {"cell_angstrom": [10.5, 10.5, 30.0], "elements": "O Si Si O O Si Si O O Si O O Si O O O O O Si O O O O O O O O O Si O O Si O O O Si Si O O O Si O O O Si O O Si O O Si Si Si O Si O O O O Si O O Si Si Si O Si Si O O O O Hf Hf O Hf Hf O O O Hf Hf O O O O O O O O O O Hf O O O Hf Hf Hf O O O O O O Hf O Hf O O O O O O O O O Hf Hf Hf O O O Hf O O O Hf O O Hf Hf Hf O O Hf O O Hf O O Hf O Hf O O O Sc O O O O B B B O Sc Sc Sc O O O O O O O O B B B O Sc Sc O", "tags": "100010111110100100110000101010101110111100001000010111000110101000100110121112112212122212122221121221112221121211222221211111121211212222111122111111111111111111111111111111", "positions_angstrom": [[10.084, 10.406, 10.254], [2.773, 7.508, 6.212], [5.548, 6.995, 7.017], [3.584, 1.217, 7.958], [1.964, 1.711, 10.234], [3.217, 6.475, 8.723], [9.758, 5.476, 10.736], [10.271, 3.485, 16.318], [4.036, 0.15, 10.276], [4.387, 0.218, 11.864], [8.448, 2.438, 9.313], [2.497, 7.604, 7.812], [1.953, 1.619, 11.882], [8.548, 8.969, 6.055], [0.393, 4.509, 6.791], [10.313, 8.588, 12.417], [6.854, 7.806, 7.529], [10.115, 5.268, 9.154], [3.408, 1.452, 9.526], [3.812, 9.465, 12.696], [9.142, 8.653, 8.625], [6.147, 5.694, 6.255], [2.276, 0.732, 5.825], [8.913, 0.657, 7.592], [0.573, 5.571, 11.627], [10.33, 0.14, 5.447], [1.385, 0.129, 12.201], [8.212, 4.478, 7.498], [0.517, 9.57, 11.359], [4.796, 1.503, 5.675], [8.904, 4.155, 11.256], [2.027, 4.667, 6.745], [3.026, 6.554, 10.318], [7.91, 9.176, 11.917], [4.162, 2.82, 9.904], [0.05, 9.358, 9.045], [5.413, 3.778, 9.725], [3.572, 1.569, 12.385], [5.956, 0.323, 12.024], [1.065, 5.815, 17.507], [6.69, 4.342, 6.956], [7.545, 0.778, 5.331], [4.416, 7.71, 6.06], [2.776, 3.269, 6.335], [7.431, 0.117, 11.412], [5.593, 3.934, 8.098], [2.401, 5.958, 5.777], [9.656, 5.201, 7.607], [9.346, 6.672, 6.996], [8.259, 1.501, 11.796], [8.824, 0.057, 6.06], [4.04, 5.914, 11.406], [8.847, 7.881, 12.24], [1.091, 8.632, 10.107], [1.202, 10.078, 6.152], [2.55, 5.073, 8.233], [4.798, 6.534, 8.377], [8.865, 6.826, 10.978], [5.16, 5.133, 10.544], [6.364, 1.635, 6.088], [6.51, 3.118, 10.754], [6.475, 1.238, 7.67], [8.119, 2.825, 10.852], [3.366, 1.736, 6.442], [7.773, 1.135, 8.654], [0.888, 9.844, 7.743], [4.511, 8.171, 13.324], [8.456, 7.984, 7.32], [6.737, 3.186, 5.843], [4.795, 7.122, 12.153], [7.292, 0.115, 9.794], [1.851, 8.677, 5.559], [4.408, 3.649, 20.308], [4.282, 1.995, 24.074], [4.643, 1.2, 17.278], [7.849, 3.733, 20.376], [0.872, 8.701, 20.253], [2.531, 0.846, 24.499], [7.52, 1.493, 16.694], [1.228, 9.086, 18.263], [2.529, 9.912, 22.971], [6.035, 9.911, 22.97], [8.879, 6.24, 16.529], [4.282, 3.248, 22.493], [2.606, 7.144, 20.13], [6.034, 8.538, 24.44], [9.532, 8.537, 24.451], [7.793, 8.5, 22.488], [4.117, 9.485, 18.722], [2.53, 6.099, 24.5], [5.816, 9.83, 20.839], [4.282, 0.523, 22.684], [9.53, 4.657, 22.976], [7.782, 5.776, 22.68], [6.033, 0.846, 24.498], [2.599, 9.65, 20.891], [-0.188, 7.544, 17.397], [4.282, 7.245, 24.071], [4.182, 8.29, 20.37], [0.774, 8.499, 22.488], [7.784, 3.25, 22.491], [3.406, 1.879, 19.962], [9.468, 4.605, 20.932], [6.051, 4.676, 20.892], [0.781, 0.526, 22.682], [2.528, 4.659, 22.978], [4.28, 5.773, 22.685], [1.493, 2.452, 20.552], [0.037, 7.047, 19.461], [6.033, 3.287, 24.446], [5.867, 8.528, 14.066], [7.784, 0.526, 22.679], [9.879, 4.643, 14.262], [7.339, 3.904, 15.988], [0.781, 3.248, 22.495], [2.528, 8.538, 24.439], [6.032, 6.098, 24.498], [7.784, 1.993, 24.073], [6.032, 4.66, 22.975], [5.809, 2.34, 15.949], [4.283, 8.498, 22.488], [8.846, 2.219, 19.435], [2.526, 4.316, 20.949], [7.569, 8.839, 20.155], [3.567, 4.757, 18.762], [9.472, 9.386, 20.77], [0.368, 0.931, 19.88], [7.783, 7.245, 24.071], [5.929, 1.914, 14.116], [9.528, 3.285, 24.449], [8.676, 3.032, 17.344], [5.325, 0.685, 19.134], [0.778, 7.246, 24.072], [6.008, 2.477, 19.657], [9.529, 6.094, 24.5], [9.532, 9.907, 22.973], [9.532, 0.842, 24.5], [0.779, 5.774, 22.684], [8.328, 10.066, 17.103], [0.862, 3.508, 19.154], [4.458, 3.724, 15.167], [8.079, 5.558, 14.778], [2.532, 3.288, 24.45], [0.781, 1.992, 24.077], [2.914, 9.235, 15.79], [6.12, 7.456, 19.597], [3.423, 4.897, 12.523], [7.187, 6.404, 17.886], [1.446, 4.903, 15.284], [9.794, 1.042, 17.731], [5.404, 5.37, 17.362], [6.258, 5.03, 13.806], [9.876, 1.351, 19.055], [2.621, 8.017, 15.342], [0.153, 4.328, 15.366], [7.169, 10.355, 18.837], [4.948, 5.655, 15.282], [1.369, 5.458, 19.504], [5.088, 3.434, 13.267], [1.554, 7.257, 15.748], [8.428, 7.086, 13.557], [9.784, 9.09, 16.278], [3.537, 7.378, 14.418], [3.278, 5.832, 16.607], [8.414, 8.173, 18.319], [7.912, 4.587, 18.536], [1.25, 2.797, 12.651], [4.065, 5.306, 17.654], [6.458, 8.311, 15.284], [1.842, 5.892, 16.339], [6.531, 6.994, 15.758], [1.385, 4.676, 13.085], [2.738, 10.144, 17.494], [6.85, 9.344, 16.014]]}, "run_times": ["melt and quench of 2 cells with the learned potential PET-MAD, 64 runs (174 atoms): 3,039 to 5,379 s each on 4 vCPUs (AMD EPYC).", "r²SCAN relaxation, 127 runs (174 atoms): 98 to 826 s each on 16 vCPUs (AMD EPYC, Intel Xeon).", "HSE06 single point, 4 runs (174 atoms): 584 to 919 s each on 16 vCPUs (AMD EPYC, Intel Xeon)."]}